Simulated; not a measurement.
{"formula": "Ba2LaTaO6", "space_group": "P2_1/c", "property": "point defect", "of": {"defect": "Ta vacancy"}, "method": {"name": "r²SCAN supercell at one k-point, searched from several starting structures in PBEsol, corrected for its size, and set against HSE06's band edges", "program": "VASP 6.6.1, with our DFT code for the band edges and the permittivity, and pydefect 0.10.1 for the correction"}, "notes": ["Charges from +1 to −5 were calculated, in a supercell of 80 atoms whose images lie 12.2 Å apart. There, at one mean-value k-point, away from Γ, VASP relaxed 52 defect structures with PBEsol, and then, with r²SCAN, the best at each charge that the defect held. A relaxation stops, often at its first step in the second functional, once it is predicted to gain under 4 meV more in the first or 8 meV in the second, and that gain is counted. One that runs out of steps may have up to 50 meV left. The size correction (after Kumagai and Oba) uses a static permittivity of 31 to 47 by axis.", "The band edges are HSE06's, by our DFT code, 5.1 eV apart. Aligned by the mean electrostatic potential, HSE06's valence-band top lies 0.72 eV below r²SCAN's, and its conduction-band bottom 0.23 eV above r²SCAN's, whose gap is 4.15 eV with the supercell's settings. These values leave out spin–orbit coupling, which narrows the ground state's gap by 0.02 eV. Unless it is said below, a deep level stays put while those edges move, so its depth changes by that edge's shift.", "Only the nearest neighbours are listed, so longer bonds may be left out.", "The remaining notes are on the crystal's structure and ground state.", "In a wide-gap oxide of Ti, V, Nb, Ta, Mo or W, the gap in r²SCAN is typically 0 to 15% below the measured edge of absorption, by our tests."], "caution": "Some of these results are doubtful; see the notes after them.", "values": {"stable_charges": null, "transition_levels": null, "formation_energy_with_fermi_level_at_valence_band_top_eV": null, "formation_energy_with_fermi_level_in_mid_gap_eV": null}, "structure": {"cell": {"a": 6.165, "b": 6.097, "c": 10.537, "beta": 125.15}, "sites": [["Ba", "4e", 0.2585, 0.0067, 0.752], ["La", "2a", 0, 0, 0], ["Ta", "2d", 0.5, 0, 0.5], ["O", "4e", 0.2029, 0.0045, 0.2737], ["O", "4e", 0.3053, 0.7222, 0.0387], ["O", "4e", 0.3227, 0.2395, 0.5391]], "relaxed_in": "r²SCAN", "starting_structure": "a calculated one from the Materials Project"}, "ground_state": {"method": "r²SCAN", "program": "our DFT code", "energy_above_hull_meV_per_atom": 0, "magnetic_order": "none"}, "notes_on_the_results": {"notes": ["The defect's levels aren't settled, since at a charge of −4 and −5 the whole cell rearranged. Started from the same rearrangement, the perfect supercell gains nothing that matters in PBEsol, so the rearrangement is the defect's own, and reaches too far for this cell.", "The study goes on without counting those runs of the defect, so none of the numbers below is settled. That leaves no calculated state at a charge of −4 and −5, though one there may be stable. It may lie far lower, so any formation energy below may be far too high, and any charge beyond those that were calculated is a guess. As the Fermi level rises through the gap, the defect's charge goes from +1 to 0, then −1, then −2, then −3. (+1/0) lies 1.43 eV above the valence-band top and 3.66 eV below the conduction-band bottom. (0/−1) lies 1.72 eV above the valence-band top and 3.38 eV below the conduction-band bottom. (−1/−2) isn't settled: it comes out 1.74 eV above the valence-band top and 3.35 eV below the conduction-band bottom, but would move towards the trapped hole's level by as much as that one is too deep. The crossing (−1/−3) doesn't depend on that, and lies 2.19 eV above the valence-band top. (−2/−3) lies 2.64 eV above the valence-band top and 2.45 eV below the conduction-band bottom: its hole traps itself on a pair of O that were 1.49 Å apart. That comes from the closed shell's own orbital, counted from the band edge, which avoids the self-interaction that spreads such a carrier. This level moves with that edge, so HSE06's shift is no part of its depth.", "At a charge of −3, its 6 nearest O (at first 2.00 Å away) move by 0.1 to 0.4 Å outwards, and two O have formed a bond of 1.49 Å. At a charge of −1, one O atom nearby moves 1.1 Å, and then has 1 O at 1.48 Å, while 5 other O atoms move 0.6 to 1.0 Å, and 4 atoms have between them formed 2 O–O bonds of 1.48 Å. At a charge of 0, with one unpaired electron and 79% of the atoms' spin on four O, one O atom nearby moves 1.1 Å, and then has 1 O at 1.46 Å, while 4 other O atoms move 0.6 to 1.0 Å, and 4 atoms have between them formed 2 O–O bonds of 1.43 to 1.46 Å. At a charge of +1, one O atom nearby moves 1.4 Å, and then has 2 O at 1.47 Å, while 2 other O atoms move 0.9 Å, and 5 atoms have between them formed 3 O–O bonds of 1.46 to 1.49 Å. At a charge of −2 the defect has the trapped hole. It is shared by two O, which close from 1.49 to 1.36 Å and hold 46% and 44% of its orbital.", "Formation energy, not settled: 4.49 eV with the Fermi level in mid-gap (4.69 eV at the valence-band top and −3.06 eV at the conduction-band bottom), under the conditions of growth that favour the defect most, with a chemical potential, counted from the element at 0 K, of −10.72 eV for Ta, in equilibrium with O₂ gas at 1000 K and 1 bar, solid BaO from the Materials Project and solid BaLa₂O₄ from the Materials Project. Under the conditions that favour it least, it costs 10.72 eV more. Where the energy is below zero, the defect would form until it had moved the Fermi level.", "At a charge of −2 the defect can capture an electron from the conduction-band bottom, which frees 2.45 eV. Its luminescence isn't settled, since its levels aren't, so these numbers are only for information. The atoms then move, by 18.4 amu^½ Å in mass-weighted distance, and give 1.00 eV to phonons, so the emission peaks at 1.46 eV. Of that relaxation, 0.27 eV is the correction for the cell's size, mostly for the ions' polarisation beyond it. The motion and its forces are only those within the cell. By the forces that set off that motion, the phonons' mean energy is 91 meV, and so the Huang–Rhys factor is 11. That makes the band 0.71 eV wide at half its height in the cold, and 0.73 eV at 300 K. The two states' parabolas cross 0.53 eV up, which is the classical barrier to capture without light. Any error in HSE06's gap passes into these energies.", "At a charge of +1, 0, −1, −3, −4 and −5 at least one starting structure didn't settle, or rearranged the whole cell, and is left out. At a charge of −3 or above, the vacancy's holes can bond the anions around it in many ways. So further starting structures brought those anions together, or moved one towards the empty site. The most promising new structures, if any, were also relaxed in r²SCAN, and count where it finds them clearly lower. A still lower one isn't ruled out.", "These further numbers aren't settled. States at a charge of −4 and −5 aren't counted, since the whole cell rearranged. If they are counted, then by r²SCAN's own states, at +1, 0, −1, −2, −3, −4 and −5, without the trapped one, (−1/−5) lies 2.09 eV above the valence-band top, and the uncounted state at a charge of −4 misses being stable by 0.00 eV. The formation energy in mid-gap is then 3.48 eV, under the conditions of growth that favour the defect most."], "on_the_method": {"known_error": "This sort of defect wasn't checked systematically, but donors' levels deeper than 0.1 eV were 0.4 eV from measured ones on average, and anion vacancies' 0.6 eV; formation energies were 0.5 eV off for Schottky and Frenkel pairs, nearly all in halides, and a like calculation of neutral oxygen vacancies was 0.8 eV off."}}, "run_times": {"this_property": ["Our DFT code, r²SCAN single point (20 atoms, 36 k-points): 9 s on 4 vCPUs (AMD EPYC).", "Our DFT code, r²SCAN single point (20 atoms, 108 k-points): 12 s on 16 vCPUs (AMD EPYC).", "Our DFT code, HSE06 single point with band energies (20 atoms, 18 k-points, bands at 4 k-points): 1.7 min on 16 vCPUs (AMD EPYC).", "Our DFT code, r²SCAN single point with band energies (20 atoms, 75 k-points, bands at 4 k-points): 13 s on 4 vCPUs (AMD EPYC).", "Our DFT code, r²SCAN DFPT Γ-point phonons, permittivity and Born charges with their ground state (20 atoms, 36 k-points, further k-points of its own for the field's response): 80 s on 16 vCPUs (AMD EPYC).", "pydefect, finite-size charge corrections, 61 runs: 2 to 5 s each on 4 vCPUs, summing to 2.5 min.", "Its runs, timed or not, include those on the perfect crystal, and any on an element, but not those behind its hull of competing phases."]}}